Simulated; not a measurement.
{"formula": "Pd", "space_group": "Fm-3m", "property": "sound speeds, the Debye temperature, and rough estimates of the thermal conductivity", "method": {"name": "Christoffel's equation for sound, starting from the crystal as relaxed in LDA", "program": "dft", "run_in": "LDA", "by_quantity": ["Debye temperature, longitudinal speed of sound, transverse speed of sound: LDA, from the elastic constants"], "in_general": "The elastic constants, from strained cells in the ground state's own method, give the speeds and the Debye temperature. Cahill's model gives the conductivity of a glass, and Slack's formula a rough one for the crystal, with no scattering calculated and the anharmonicity guessed from Poisson's ratio. In our test on 51 measured crystals, with r²SCAN's elastic constants, Slack's was typically off by a factor of 2.6, either way. The ground state's own program gives the stresses. Our own scripts fit the elastic constants to them, and apply the published formulas."}, "values": {"longitudinal_sound_speed_of_a_polycrystal_in_km/s": 4.93, "shear_sound_speed_of_a_polycrystal_in_km/s": 2.12, "Debye_mean_of_the_sound_speeds_in_km/s": 2.38, "highest_sound_speed_in_any_direction_in_km/s": 5.16, "lowest_sound_speed_in_any_direction_in_km/s": 1.65, "acoustic_impedance_of_a_polycrystal_in_MRayl": 61.5, "Debye_temperature_from_the_elastic_constants_in_K": 292, "least_lattice_thermal_conductivity_at_300_K_by_Cahill's_model_in_W/(m_K)": 0.79, "lattice_thermal_conductivity_at_300_K_by_Slack's_formula_in_W/(m_K)": null}, "structure": {"cell": {"a": 3.839}, "sites": [["Pd", "4a", 0, 0, 0]], "relaxed_in": "LDA", "starting_structure": "a measured one from the Crystallography Open Database"}, "notes_on_the_results": {"notes": ["Sound, from the elastic constants by the DFT code's LDA: in a polycrystal 4.93 km/s lengthwise and 2.12 in shear, from a bulk modulus of 228 GPa, a shear modulus of 56.1 GPa and a density of 12.49 g/cm³. Its acoustic impedance is 61.5 MRayl.", "The three waves' speeds in km/s are 4.68, 2.50 and 2.50 along a. Over all directions they range from 1.65 to 5.16.", "Debye temperature: 292 K, from a mean speed of 2.38 km/s, which is over the single crystal's directions and weights the slowest waves most.", "Cahill's model gives 0.79 W/(m K) at 300 K for the conductivity that its lattice would have as a glass, which is roughly the least that it could have.", "In LDA it is a metal, whose electrons carry and scatter heat, so Slack's estimate is left out."]}, "run_times": {"this_calculation": ["LDA relaxation in a fixed cell for the elastic constants, 2 runs (1 atom, 30×30×30 k-mesh, 1 step): 7 to 8 s each on 4 vCPUs (AMD EPYC)."]}}